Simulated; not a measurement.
{"formula": "V2Se3", "space_group": "C2/m", "property": "altermagnetism and spin splitting", "method": {"name": "r²SCAN+rVV10", "program": "dft", "known_error": "Its classing of a given order agreed with a second analysis for all 137 antiferromagnets in our tests, so it is as sure as the calculated order and structure."}, "notes": ["These values belong to the calculated collinear order, which may well not be the real one, and another order would have others.", "The remaining notes are on the crystal's structure and ground state.", "Without a U, the gap in r²SCAN+rVV10 of a compound with moments on an open d shell can be several times too narrow.", "r²SCAN+rVV10 can choose the wrong magnetic order, or give one to a crystal that really has none."], "caution": "The crystal's structure or ground state is in some doubt; see the notes after the results.", "values": {"is_altermagnet": false, "largest_spin_moment_within_a_sphere_μB": 1.28}, "structure": {"cell": {"a": 13.128, "b": 3.243, "c": 11.438, "beta": 123.93}, "sites": [["V", "4i", 0.0824, 0, 0.1363], ["V", "4i", 0.2584, 0, 0.6038], ["Se", "4i", 0.0831, 0, 0.356], ["Se", "4i", 0.3103, 0, 0.2938], ["Se", "4i", 0.398, 0, 0.0257]], "relaxed_in": "r²SCAN+rVV10", "starting_structure": "a calculated one, made by putting other elements into a structure from the Materials Project or the Crystallography Open Database and relaxing it with the learned potential PET-OMat"}, "ground_state": {"method": "r²SCAN+rVV10", "program": "dft", "energy_above_hull_meV_per_atom": 158, "magnetic_order": "antiferromagnetic"}, "notes_on_the_results": {"notes": ["In the calculated order, spins are parallel out to 2.62 Å, and opposed in half of the V2–V2 pairs at 2.78 Å and in half of the V1–V2 pairs at 2.98 Å. An element's sites are numbered as they come in the structure. The real crystal's pattern can be another.", "It isn't an altermagnet, since a translation takes one spin's atoms to the other's, which makes the two spins' bands the same at every k-point. None of the orders that were searched is one.", "The remaining notes are on the crystal's structure and ground state.", "Another structure of this formula, one built by analogy in space group P-1, lies 151 meV per atom below the crystal.", "In its magnetic order, a distortion strains the crystal by up to 0.3% and shifts atoms by up to 0.04 Å, which is averaged out in the structure that is given."]}}